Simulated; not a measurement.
{"title": "A matched pair for the selective deposition of HfO₂: HfCl₄, with SiMe₂(nBu)(NMe₂) as the inhibitor, on W(110) and on Si₃N₄", "precursor": "HfCl₄ [hafnium tetrachloride]", "inhibitor": "SiMe₂(nBu)(NMe₂) [butyl(dimethylamino)dimethylsilane]", "co-reactant": "H₂O [water]", "series": ["Selective deposition: each precursor, after SiMe₂(nBu)(NMe₂) [butyl(dimethylamino)dimethylsilane], on two surfaces. The first is bare W(110), and the second is amorphous Si₃N₄ with 4.3 NH₂ and 4.3 NH per nm²", "Selective deposition: HfCl₄ [hafnium tetrachloride], after each inhibitor, on two surfaces. The first is bare W(110), and the second is amorphous Si₃N₄ with 4.3 NH₂ and 4.3 NH per nm²"], "method": "Plane-wave PAW DFT, on periodic slabs. Learned potentials quenched any glass and proposed the poses and paths, and r²SCAN+rVV10 refined the lowest, so it gives the structures, bond lengths and charges. The other functionals' energies are single points on those structures, with hybrids only where the slab has a gap. A lower pose or path may exist, and only a few sorts of first reaction were searched. On a layer those were up to three sorts at what is left of the surface, and one attack on the inhibitor.", "known_errors": "Such calculations failed our test of whether they predict a measured selectivity. A kinetic rule, which we fixed beforehand, turned their energies into a call of growth on one surface, on the other, or with no selectivity. It was right for 22 of 50 published cases (44%), where always saying “no selectivity” is right for 25. Of the 25 selective cases it got 6 and had 3 backwards, and it called 9 of the other 25 selective. Where all the functionals agreed it was right for 19 of 38. On 24 further cases it got 11, as does that same guess. This tests the slabs, the energies and that rule together, and says nothing of any one energy's accuracy. The simpler comparisons of rates that are given here weren't tested themselves, and neither they nor the methods' agreement should be read as a forecast of whether or where a film grows. Each surface is one small, ideal patch, which is taken to stay as it is. A rate is that of the most reactive site that was found, however scarce, so a face with few such sites can seem as reactive as one with many. Steps, grain boundaries, dirt, later reactions, the precursor's decomposition in the gas and the growth of nuclei are left out, so a ratio of first steps' rates isn't a film's selectivity. This method's transition states missed our check against measurements: r²SCAN+rVV10 put 18 of 19, mostly of small molecules on silicon and metals, lower against the gas than experiments do, and was off by 0.38 eV on average (76% of their mean size, or 3.7 decades in a rate at 250 °C), and rev-vdW-DF2 by 0.30 eV (59%). A second check judged r²SCAN+rVV10's mean errors by pass marks that we fixed beforehand. Its measurements are mostly of small molecules, and its desorptions mostly of weakly bound ones, near 200 K. The 55 free-energy barriers to desorption from metals were 22% off, mostly too high, which passes, but is no better than guessing one value for all (rev-vdW-DF2 was 30% off, mostly too low, and misses). Without Au and Ag r²SCAN+rVV10's error is 32%, which would miss. The 31 on bare oxides and graphite were 18% off, which passes (rev-vdW-DF2 was 29% off, and misses). The 20 prefactors of desorption were 1.5 decades off, mostly too high, which only just passes, but is no better than guessing one value for all. The 16 free-energy barriers to a first reaction on metals were 26% off, mostly too low, which misses (rev-vdW-DF2 was 26% off, mostly too low, and misses). The 14 free-energy barriers to a layer's decomposition on metals were 51% off, mostly too high, which misses, and is no better than guessing one value for all (rev-vdW-DF2 was 50% off, and misses). The worst was four times too high, in a perfect layer that left its fragments no free site, and 3 more layers gave no value. The 10 chances that a precursor reacts at a collision were 4.2 decades off, too high in 8, which misses, and is no better than guessing one value for all (rev-vdW-DF2 was 4.0 decades off, too high in 8, and misses). About half of those references are our estimates from the dose that saturates a face, whereas the calculation is for its best site. The 12 chances that H₂ or CH₄ reacts at a collision with a metal were 1.6 decades off, too high in 12, which passes (rev-vdW-DF2 was 1.0 decades off, too high in 10, and passes). The 43 full layers' densities were 27% off, which misses. On metals the outcome was right for 42 of 43 molecules that react on heating, and 18 of 27 that leave whole, which misses. Another 5 of its slowest cases hadn't ended. No rate was checked for a precursor of Mo, Ru or Hf, on a native oxide, or for any precursor on a layer. The Si₃N₄ slab isn't in its lowest form. The values here count from the slab as it was prepared, unless they say otherwise.", "definitions": "Energies are electronic ones, in eV, with no zero-point term. A binding energy, a top and a reaction energy count from the surface and the molecule apart, and are negative where they lie lower. A reaction's top is its highest saddle, or what stands in for one, and its products may lie higher still. Its barrier is that top above the whole molecule's bound state, as it's given. No barrier was searched between that state and the gas or a path's start, so the desorption barrier is taken as the binding's size. A reaction's values are those of the site where its path was followed, and its product may lie lower at another. A table of the fastest reaction's rates takes each method's own fastest at each temperature. But on a layer each reaction's way in from the gas was followed too, and gives the top where it's the harder step. A layer's loss counts from the intact layer, with any co-reactant apart. It's that of one of the better-held molecules, so a weaker one may go sooner, and the last ones later. A method that has no value for it is given r²SCAN+rVV10's in the fates. Those and the uptakes are a freshly dosed layer's, before any co-reactant. A star marks what is bound to the surface, and ·H a molecule or ligand that has taken up a hydrogen.", "rates": {"about": "Rates are by transition-state theory, from each named method's energies on r²SCAN+rVV10's structures, with a value for each temperature. The spread is the range of the methods' logarithms. rev-vdW-DF2 and optB88-vdW are close kin, so their agreement shows little. Gases are ideal, with their translation, rigid rotation, symmetry number and spin. Calculated vibrations are r²SCAN+rVV10's harmonic ones, of the whole molecule and of the surface's light atoms that it engages. A small imaginary one counts as real, and any under 50 cm⁻¹ is raised to that. Vibrations from the clean face are r²SCAN+rVV10's harmonic ones for the same sort of state without the inhibitor, so they leave out any entropy that crowding takes. Estimated vibrations come from a rule of ours, which turns a gas's rigid motions into soft vibrations and is fitted to calculated ones, so their prefactors are only typical ones. On 919 calculated states, most of them outside that fit, it misses the free energy's thermal part by 12% on average (about 13-fold in a rate at 280 °C), and by far more with bulky ligands, so it's shifted to match a like calculated state where there is one. Every site is taken to cover 0.2 nm², to match the calculated one, to ignore its neighbours and to trap each molecule that strikes it while it's empty. Desorption follows from that by detailed balance. “At once” marks a constant over kT/h, about 10¹³ s⁻¹, where this theory fails and no spread is given. A reaction's rate is how fast an unreacted site is converted for good, if that were its only reaction. A product can fall back until its by-product leaves, or until a further step uses it up, which is assumed to take a second. Only the time that a site spends unreacted is counted, unless a reaction's note says otherwise, so a rate can exceed that step's. A layer's group that leaves as a molecule counts as lost only once it's in the gas. An H atom that splits off an arriving molecule on a metal is assumed not to return. The rate includes the wait for a molecule, so it can't exceed the collisions, and methods that all reach that limit may still differ on the barrier. Tunnelling, other conformers and a weakly bound molecule's free gliding are left out, so the spread isn't the whole error. These are single steps on an ideal face, and not rates of growth.", "celsius": [150, 250, 350], "pressures_Pa": {"precursor": 10, "inhibitor": 100, "co-reactant": 100}}, "surfaces": {"W(110)": {"is": "bare W(110)", "work_function_eV": {"r²SCAN+rVV10": 4.99}}, "Si₃N₄": {"is": "amorphous Si₃N₄ with 4.3 NH₂ and 4.3 NH per nm²", "note": "This is one patch of 1.2 nm² of one glass, whose sites differ from each other and from other patches'. Its top has tetrahedra that share an edge, which may be unusually reactive.", "slab's_band_edges_from_the_vacuum_eV": {"r²SCAN+rVV10": {"highest_filled": -4.53, "lowest_empty": -0.76}, "HSE06-D3(BJ)": {"highest_filled": -5.15, "lowest_empty": -0.75}}}}, "precursor_on_the_clean_surfaces": {"W(110)": {"cell": "1.13 nm², 64 atoms before the gas, 3×3 k-points and 510 eV", "whole_molecule": {"held_by": "4 bonds between its Hf and the face's W and 3 bonds between its Cl and the face's W", "shortest_distances_Å": {"its Hf to the face's W": 2.76, "its Cl to the face's W": 2.51}, "its_most_stretched_bond": "Hf–Cl, by 10%", "bader_charge_of_the_bound_molecule_e": -0.65, "binding_energy_eV": {"r²SCAN+rVV10": -3.09, "rev-vdW-DF2": -2.74, "optB88-vdW": -2.7, "spread": "0.39 eV (13%)"}, "vibrations": "calculated", "desorption": {"log10_prefactor_per_second_at_250_C": 17.4, "log10_rate_constant_per_second": {"r²SCAN+rVV10": [-18.1, -11.3, -6.7], "rev-vdW-DF2": [-14.0, -8.0, -3.9], "optB88-vdW": [-13.5, -7.6, -3.6], "spread": [4.6, 3.7, 3.1]}}}, "fastest_reaction_by_r²SCAN+rVV10_at_250_C": {"equation": "HfCl₄ → HfCl₃* + Cl*", "doubts": ["Some of these results are doubtful; see the notes after them."], "sort": "scission of its Hf–Cl bond", "lengths_at_its_top_Å": {"Hf–Cl, parting": 3.27}, "bader_charge_of_the_gas's_atoms_at_its_end_e": -1.16, "reaction_energy_eV": {"rev-vdW-DF2": -2.66, "optB88-vdW": -2.48}, "vibrations": "calculated", "log10_prefactor_per_second_at_250_C": 12.2, "notes_on_the_results": {"doubts": ["By r²SCAN+rVV10 at 250 °C its product mostly falls back, so its rate rests on the assumed further step, and would be higher if that is quicker, as when its parts move apart on the metal or one of them desorbs."]}}}, "Si₃N₄": {"cell": "1.16 nm², 105 atoms before the gas, 1×1 k-points and 510 eV", "whole_molecule": {"held_by": "2 bonds between its Hf and the face's N and 1 hydrogen bond between its Cl and the face's H", "shortest_distances_Å": {"its Hf to the face's N": 2.32, "its Cl to the face's H": 2.37}, "its_most_stretched_bond": "Hf–Cl, by 7%", "bader_charge_of_the_bound_molecule_e": -0.2, "binding_energy_eV": {"r²SCAN+rVV10": -2.08, "rev-vdW-DF2": -1.84, "optB88-vdW": -2.03, "HSE06-D3(BJ)": -2.35, "ωB97M-V": -2.29, "spread": "0.51 eV (25%)"}, "vibrations": "calculated", "desorption": {"log10_prefactor_per_second_at_250_C": 17.7, "log10_rate_constant_per_second": {"r²SCAN+rVV10": [-5.6, -1.1, 1.9], "rev-vdW-DF2": [-2.8, 1.1, 3.8], "optB88-vdW": [-5.0, -0.7, 2.3], "HSE06-D3(BJ)": [-8.9, -3.8, -0.3], "ωB97M-V": [-8.2, -3.2, 0.1], "spread": [6.1, 4.9, 4.1]}}}, "fastest_reaction_by_r²SCAN+rVV10_at_250_C": {"equation": "N–H* + HfCl₄ → N–HfCl₃* + HCl", "sort": "exchange of its Cl with the face's N–H", "lengths_at_its_top_Å": {"N–H, parting": 1.52, "Hf–Cl, parting": 4.18, "Hf–N, forming": 2.13}, "reaction_energy_with_the_by_product_in_the_gas_eV": {"r²SCAN+rVV10": -0.81, "rev-vdW-DF2": -0.64, "optB88-vdW": -0.76, "HSE06-D3(BJ)": -1.02, "ωB97M-V": -0.99, "spread": "0.38 eV (47%)"}, "desorption_barrier_of_the_by_product_eV": {"r²SCAN+rVV10": 0.48, "rev-vdW-DF2": 0.44, "optB88-vdW": 0.48, "HSE06-D3(BJ)": 0.49, "ωB97M-V": 0.37, "spread": "0.12 eV (25%)"}, "vibrations": "calculated", "log10_prefactor_per_second_at_250_C": 12.0}}}, "inhibitor_on_the_clean_surfaces": {"W(110)": {"cell": "1.13 nm², 64 atoms before the gas, 3×3 k-points and 510 eV", "doubts": ["Some of these results are doubtful; see the notes after them."], "whole_molecule": {"held_by": "1 bond between its N and the face's W", "shortest_distances_Å": {"its N to the face's W": 2.41}, "its_most_stretched_bond": "Si–N, by 6%", "bader_charge_of_the_bound_molecule_e": -0.13, "binding_energy_eV": {"r²SCAN+rVV10": -1.73, "rev-vdW-DF2": -1.41, "optB88-vdW": -1.49, "spread": "0.32 eV (18%)"}, "vibrations": "calculated", "desorption": {"log10_prefactor_per_second_at_250_C": 20.3, "log10_rate_constant_per_second": {"r²SCAN+rVV10": [-0.1, 3.9, 6.5], "rev-vdW-DF2": [3.7, 6.9, 9.1], "optB88-vdW": [2.8, 6.2, 8.4], "spread": [3.8, 3.0, 2.6]}}}, "fastest_reaction_by_r²SCAN+rVV10_at_250_C": {"equation": "SiMe₂(nBu)(NMe₂) → C₈H₂₀NSi* + H*, by C–H scission", "doubts": ["Some of these results are doubtful; see the notes after them."], "sort": "scission of one of its C–H bonds", "lengths_at_its_top_Å": {"C–H, parting": 1.39}, "bader_charge_of_the_gas's_atoms_at_its_end_e": -1.18, "reaction_energy_eV": {"r²SCAN+rVV10": -2.93, "rev-vdW-DF2": -2.44, "optB88-vdW": -2.37, "spread": "0.56 eV (19%)"}, "vibrations": "calculated", "log10_prefactor_per_second_at_250_C": 12.2, "notes_on_the_results": {"doubts": ["On its path the molecule comes near its periodic image, so the values include that contact.", "Its reaction energy is that of a lower form of the product, to which no way was calculated."]}}, "other_reactions": [{"equation": "SiMe₂(nBu)(NMe₂) → SiMe₂(nBu)* + NMe₂*", "doubts": ["Some of these results are doubtful; see the notes after them."], "r²SCAN+rVV10": {"reaction_energy_eV": -2.18}, "notes_on_the_results": {"doubts": ["At 250 °C its product mostly falls back.", "Another proposed path, which might be lower, came to nothing in DFT.", "On its path the molecule comes near its periodic image, so the values include that contact."]}}], "notes_on_the_results": {"doubts": ["The bound molecule comes within 2.4 Å of its periodic image, so its energy includes that contact."]}}, "Si₃N₄": {"cell": "2.33 nm², 210 atoms before the gas, 1×1 k-points and 510 eV", "whole_molecule": {"held_by": "1 hydrogen bond between its N and the face's H", "shortest_distances_Å": {"its N to the face's H": 2.16}, "bader_charge_of_the_bound_molecule_e": 0.0, "binding_energy_eV": {"r²SCAN+rVV10": -0.87, "rev-vdW-DF2": -0.75, "optB88-vdW": -1.04, "HSE06-D3(BJ)": -0.92, "ωB97M-V": -0.97, "spread": "0.29 eV (33%)"}, "vibrations": "calculated", "desorption": {"log10_prefactor_per_second_at_250_C": 19.2, "log10_rate_constant_per_second": {"r²SCAN+rVV10": [10.2, 12.0, 13.1], "rev-vdW-DF2": [11.6, "at once", "at once"], "optB88-vdW": [8.1, 10.2, 11.7], "HSE06-D3(BJ)": [9.5, 11.4, 12.6], "ωB97M-V": [9.0, 11.0, 12.3], "spread": [3.5, null, null]}}}, "fastest_reaction_by_r²SCAN+rVV10_at_250_C": {"equation": "N–H* + SiMe₂(nBu)(NMe₂) → N–SiMe₂(nBu)* + HNMe₂", "sort": "exchange of its NMe₂ with the face's N–H", "lengths_at_its_top_Å": {"N–H, parting": 1.76, "H–N, forming": 1.05, "Si–N, forming": 2.42}, "reaction_energy_with_the_by_product_in_the_gas_eV": {"r²SCAN+rVV10": -0.59, "rev-vdW-DF2": -0.54, "optB88-vdW": -0.73, "HSE06-D3(BJ)": -0.76, "ωB97M-V": -0.67, "spread": "0.22 eV (37%)"}, "desorption_barrier_of_the_by_product_eV": {"r²SCAN+rVV10": 0.45, "rev-vdW-DF2": 0.4, "optB88-vdW": 0.52, "HSE06-D3(BJ)": 0.48, "ωB97M-V": 0.46, "spread": "0.12 eV (27%)"}, "vibrations": "calculated", "log10_prefactor_per_second_at_250_C": 11.3}}}, "inhibitor_layers": {"W(110)": {"form": "a layer of SiC₈H₂₀N from SiMe₂(nBu)(NMe₂), held by C–W and N–W bonds (SiMe₂(nBu)(NMe₂) → SiC₈H₂₀N* + ½ H₂)", "molecules_in_the_cell": 3, "molecules_per_nm2": 2.0, "height_Å": 7.8, "bonds_to_the_face": {"C–W": {"for_each_molecule": 2.0, "mean_Å": 2.35}, "N–W": {"for_each_molecule": 1.0, "mean_Å": 2.41}}, "share_of_the_face_hidden_from_above": 0.92, "widest_opening_from_above_Å": 1.4, "widest_opening_with_one_missing_Å": 3.5, "energy_of_adding_the_first_eV": {"r²SCAN+rVV10": -1.93, "rev-vdW-DF2": -1.65, "optB88-vdW": -1.64, "spread": "0.29 eV (15%)"}, "loss_by_heat": {"equation": "C₈H₂₀NSi* → CH₂* + C₇H₁₈NSi*", "doubts": ["Only the scission of one of each molecule's Si–C bonds was searched. Its other bonds may part far sooner.", "Some of these results are doubtful; see the notes after them."], "reaction_energy_eV": {"rev-vdW-DF2": -0.82, "optB88-vdW": -0.72}, "vibrations": "calculated and estimated", "log10_rate_of_crossing_its_top_per_molecule_per_second": {"rev-vdW-DF2": [11.1, 11.4, 11.6], "optB88-vdW": [10.1, 10.6]}, "notes_on_the_results": {"doubts": ["By r²SCAN+rVV10 at 250 °C its product mostly falls back, so its rate of crossing is an upper limit on its decomposing by this path.", "In C₈H₂₀NSi* → CH₂* + C₇H₁₈NSi* nothing was followed to the gas. Its products lie where the path ended, which may be far above their lowest places. So the molecule may decompose nearly as fast as it crosses that top."]}}, "loss_by_H₂O": {"equation": "C₈H₂₀NSi* + H₂O → SiMe₂(nBu)(NMe₂) + OH*", "doubts": ["Some of these results are doubtful; see the notes after them."], "reaction_energy_with_the_by_product_in_the_gas_eV": {"rev-vdW-DF2": 0.17, "optB88-vdW": 0.27}, "vibrations": "calculated", "log10_rate_per_molecule_per_second": {"rev-vdW-DF2": [-4.4, -3.2, -2.4], "optB88-vdW": [-4.1, -2.2]}, "notes_on_the_results": {"doubts": ["A stretch of its way has no located saddle, and a higher one may lie there.", "The layer is crowded, in that its weakest molecule gains 1.0 eV less than a lone one in r²SCAN+rVV10. Any one molecule's loss can relieve that, so a fast loss may only thin the layer."]}}}, "Si₃N₄": {"no_layer": "No layer was built, since by r²SCAN+rVV10 the whole molecule leaves within a second even at 100 °C, and no reaction that was found would leave a lasting product within an hour at 1 kPa and up to 400 °C."}}, "precursor_on_a_full_layer": {"W(110)": {"note": "These take the layer as given, though r²SCAN+rVV10 doesn't show it to stay at 150 or 250 or 350 °C.", "cell": "1.48 nm², with 174 atoms in the slab and its layer, 2×2 k-points and a cutoff of 510 eV", "doubts": ["Some of these results are doubtful; see the notes after them."], "whole_molecule": {"held_by": "no bond or hydrogen bond, going by distances", "shortest_distances_Å": {"its Cl to an inhibitor's H": 2.78}, "height_of_its_Hf_above_the_undisturbed_layer's_highest_heavy_atom_Å": -0.3, "bader_charge_of_the_bound_molecule_e": -0.06, "binding_energy_eV": {"r²SCAN+rVV10": -0.54, "rev-vdW-DF2": -0.48, "optB88-vdW": -0.7, "spread": "0.22 eV (41%)"}, "vibrations": "estimated", "desorption": {"log10_prefactor_per_second_at_250_C": 16.5, "log10_rate_constant_per_second": {"r²SCAN+rVV10": [11.4, 12.4, 13.0], "rev-vdW-DF2": [12.0, 12.9, "at once"], "optB88-vdW": [9.4, 10.8, 11.7], "spread": [2.6, 2.1, null]}}}, "notes_on_the_results": {"doubts": ["The search took the layer to a lower form. Relaxed alone in r²SCAN+rVV10, it lies 0.07 eV lower for the bound precursor, and that energy counts from it. No barrier to the layer's change was calculated."]}}}, "precursor_on_a_layer_with_one_molecule_missing": {"W(110)": {"note": "These take the layer as given, though r²SCAN+rVV10 doesn't show it to stay at 150 or 250 or 350 °C.", "cell": "1.48 nm², with 144 atoms in the slab and its layer, 2×2 k-points and a cutoff of 510 eV", "whole_molecule": {"held_by": "no bond or hydrogen bond, going by distances", "shortest_distances_Å": {"its Hf to an inhibitor's H": 3.26}, "height_of_its_Hf_above_the_undisturbed_layer's_highest_heavy_atom_Å": 0.8, "bader_charge_of_the_bound_molecule_e": -0.05, "binding_energy_eV": {"r²SCAN+rVV10": -0.59, "rev-vdW-DF2": -0.51, "optB88-vdW": -0.71, "spread": "0.20 eV (34%)"}, "vibrations": "estimated", "desorption": {"log10_prefactor_per_second_at_250_C": 16.5, "log10_rate_constant_per_second": {"r²SCAN+rVV10": [10.8, 11.9, 12.6], "rev-vdW-DF2": [11.7, 12.7, "at once"], "optB88-vdW": [9.3, 10.7, 11.6], "spread": [2.4, 2.0, null]}}}, "notes_on_the_results": {"doubts": ["The whole precursor binds more strongly once it has entered between the inhibitors, which is listed as a reaction."]}}}, "comparison": {"about": "These are calculated steps on ideal slabs, and no forecast of whether or where a film grows, even where the methods agree. A rule that we built on such steps called 22 of 50 published cases of selective deposition rightly (44%), where always saying “no selectivity” gets 25. What follows comes from the same states as the rates above. The precursor's uptake is how often an empty site gains it for at least a second. Where the bound molecule stays that long, every collision is assumed to count, less any that a calculated saddle before that state turns back. Otherwise it's the collisions times the chance of its likeliest reaction that leaves its central atom there. It has a range where a product can fall back or carry that atom off, or where the whole molecule, if it ignored its neighbours, would fill most sites but leaves within a second, as the further step that uses that state up takes a second or no time. Where r²SCAN+rVV10 has a by-product leave within that second, its calculated exit is the further step, and gives no range. By our own criterion the inhibitor stays where a lone molecule takes the layer's form within 100 s at 100 Pa, and then can't return to the gas within a second. A form that loses an H to a metal, or an acidic one to a bare metallic nitride's N or a metal's adsorbed O (whose hop to the metal is assumed), stays instead unless it's over 0.2 eV uphill in free energy, with that H adsorbed or gone as H₂ at 0.1 Pa, and always where we lack the H's energy. The layer is then taken to be complete, unless heat removes one of its molecules, or takes one over the top of a scission on a metal (other than a β hydrogen's), within a second, which may only thin it, and the precursor then has no rate. Nor has it where a form that wouldn't last crosses such a top, or loses one of two fragments other than H, sooner than it returns to the gas. Otherwise, where no form stays the surface is taken to be clean, though a few molecules may still break there, and where only another form does, whose layer wasn't calculated, the precursor has no rate. A layer is full by our own cut-off on what a further molecule gains, and a missing molecule's site is as it was before the inhibitor came. Further bonds, cross-links and reactions of a molecule's leftover ligands are left out, and only a few sorts of loss were searched. A form that has given off a by-product is assumed not to return, though on a hydroxylated oxide it might, by taking a neighbouring OH's proton.", "the_inhibitor's_fate": {"W(110)": {"note": "These leave out a possible way of decomposing, which wasn't searched.", "r²SCAN+rVV10": ["thins or decomposes", "thins or decomposes", "thins or decomposes"], "rev-vdW-DF2": ["thins or decomposes", "thins or decomposes", "thins or decomposes"], "optB88-vdW": ["thins or decomposes", "thins or decomposes", "thins or decomposes"]}, "Si₃N₄": {"r²SCAN+rVV10": ["reacts too slowly to stay", "reacts too slowly to stay", "reacts too slowly to stay"], "rev-vdW-DF2": ["reacts too slowly to stay", "reacts too slowly to stay", "reacts too slowly to stay"], "optB88-vdW": ["reacts too slowly to stay", "reacts too slowly to stay", "reacts too slowly to stay"], "HSE06-D3(BJ)": ["reacts too slowly to stay", "reacts too slowly to stay", "reacts too slowly to stay"], "ωB97M-V": ["reacts too slowly to stay", "reacts too slowly to stay", "reacts too slowly to stay"]}}, "log10_of_the_precursor's_uptake_on_W(110)_over_that_on_Si₃N₄": {"without the inhibitor": {"r²SCAN+rVV10": [0.0, 0.0, 0.0], "rev-vdW-DF2": [0.0, 0.0, 0.0], "optB88-vdW": [0.0, 0.0, 0.0], "spread": [0.0, 0.0, 0.0]}}, "at_250_C": {"without the inhibitor": "By r²SCAN+rVV10, on W(110) the precursor binds by 3.1 eV and stays, and is assumed to be taken up at every collision, which is an upper limit, as any barrier on its way in is left out. On Si₃N₄ the precursor binds by 2.1 eV and stays, and is assumed to be taken up at every collision, which is an upper limit, as any barrier on its way in is left out. Its calculated uptake is within tenfold on the two by all 3 methods. It's over 1 s⁻¹ on both by all 3 methods."}}}